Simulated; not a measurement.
{"formula": "Ba3Bi2TeO9", "space_group": "P-3c1", "property": "relaxed structure and formation energy", "method": {"name": "r²SCAN", "program": "dft", "known_error": "On oxides and halides in our tests, it missed measured formation enthalpies by 0.07 eV per atom and volumes by 1% on average. Its competing phases and elements may have used any of our builds. Put on one zero, their energies agreed within 0.13 meV per atom in nine of ten, but about one magnetic run in fifty ended in another state."}, "notes": ["A learned potential took the relaxation's first steps, and DFT finished it. No distortion of lower symmetry was looked for, except any that an order of spins or orbitals brings, so the crystal may be unstable against one.", "The values with spin–orbit coupling rest on a further run, with no atom moved. All the others leave it out. In our tests on four compounds of Pb, formation energies lay 0.12 eV per atom below measured enthalpies on average without the coupling, and 0.03 below with it.", "The hull is built from a list of measured and predicted phases of these elements, in the same method. Most of those were relaxed by a learned potential and then loosely by DFT, which in a few left the potential's cell as it was.", "Without spin–orbit coupling, which lowers free atoms of Tl, Pb, Bi and Po, the cohesive energy is too high.", "A label such as Ba1 counts that element's sites, in the structure's order.", "The formation energy is relative to bcc Ba, rhombohedral Bi, trigonal Te and O₂ molecules.", "Our list of phases has no other structure of this formula, so none was compared.", "With spin–orbit coupling a gap in r²SCAN is usually too narrow, so it needn't be nearer the real one than the gap without."], "structure": {"cell": {"a": 6.212, "c": 14.819}, "sites": [["Ba", "2a", 0, 0, 0.25], ["Ba", "4d", "1/3", "2/3", 0.081], ["Bi", "4d", "1/3", "2/3", 0.3324], ["Te", "2b", 0, 0, 0], ["O", "6f", 0.4459, 0, 0.25], ["O", "12g", 0.0759, 0.2857, 0.9248]], "relaxed_in": "r²SCAN", "before_relaxation": {"source": "a measured one from the Crystallography Open Database", "space_group": "P-3c1", "cell": {"a": 6.183, "c": 14.864}, "sites": [["Ba", "2a", 0, 0, 0.25], ["Ba", "4d", "1/3", "2/3", 0.081], ["Bi", "4d", "1/3", "2/3", 0.3314], ["Te", "2b", 0, 0, 0], ["O", "6f", 0.4543, 0, 0.25], ["O", "12g", 0.0866, 0.2882, 0.926]]}}, "values": {"formation_energy_eV_per_atom": -2.099, "energy_above_hull_meV_per_atom": 0, "cohesive_energy_eV_per_atom": 4.67, "band_gap_eV": 2.61, "gap_is_direct": false, "least_direct_gap_eV": 2.74, "density_g_per_cm3": 7.39, "volume_Å3_per_atom": 16.51, "magnetic_order": "none", "formation_energy_with_spin_orbit_eV_per_atom": -2.032, "band_gap_with_spin_orbit_eV": 1.77, "least_direct_gap_with_spin_orbit_eV": 1.91, "dimensions_of_bonding": 3, "is_polar": false, "nearest_neighbours_Å": {"Te–O": 1.94, "Bi–O": 2.2, "Ba–O": 2.7}, "neighbours": {"Ba1": "12 O (3 at 2.77, 6 at 3.04 and 3 at 3.44 Å) [distorted BaO₁₂ cuboctahedron]", "Ba2": "9 O (3 at 2.70, 3 at 3.10 and 3 at 3.12 Å) [3 more O at 3.53 Å]", "Bi": "6 O (3 at 2.20 and 3 at 2.50 Å)", "Te": "6 O at 1.94 Å [TeO₆ octahedron]", "O1": "2 Bi at 2.20 Å (162° apart) and 4 Ba (1 at 2.77, 2 at 3.10 and 1 at 3.44 Å)", "O2": "1 Te at 1.94 Å, 1 Bi at 2.50 Å and 3 Ba (1 at 2.70, 1 at 3.04 and 1 at 3.12 Å)"}, "shortest_distances_of_other_pairs_Å": {"Ba–Bi": 3.68, "Ba–Te": 3.7}, "lowest_mixture_of_other_formulas": [{"formula": "Ba6Bi2Te3O18", "space_group": "Immm", "share_of_atoms": 0.483, "formation_energy_eV_per_atom": -2.148, "structure_is_from": "the Materials Project"}, {"formula": "BaBi2O4", "space_group": "C2/m", "share_of_atoms": 0.35, "formation_energy_eV_per_atom": -1.831, "structure_is_by_analogy": true}, {"formula": "Ba3TeO6", "space_group": "P-1", "share_of_atoms": 0.167, "formation_energy_eV_per_atom": -2.497, "structure_is_by_analogy": true}], "energy_above_that_mixture_meV_per_atom": -4}, "measured": ["Measured at an unlisted temperature: a = 6.183 Å and c = 14.864 Å (Park and Woodward, International Journal of Inorganic Materials 2, 153, 2000; COD 1521722). The relaxed volume is 0.6% larger. In the measured cell, the relaxed fractional coordinates put every atom within 0.07 Å of its measured place.", "Measured: volume 16.41 Å³/atom (diffraction)."], "notes_on_the_results": {"notes": ["Through its 12 O, Ba1 shares faces with 6 Ba, 6 Bi and 2 Te, and corners with 12 Ba. Through its 9 O, Ba2 shares faces with 3 Ba and 2 Bi, edges with 3 Ba, 3 Bi and 3 Te, and corners with 6 Ba. Through its 6 O, Bi shares faces with 5 Ba, edges with 3 Ba, and corners with 3 Bi (Bi–O–Bi 162°) and 3 Te. Through its 6 O, Te shares faces with 2 Ba, edges with 6 Ba, and corners with 6 Bi.", "The relaxed crystal is itself among the listed phases, one from the Materials Project, and the Materials Project or the COD lists a sample in its space group.", "No moments survive from a start with parallel spins.", "The band gap is indirect, from a point near k = (0.01, 0.25, 0.11) to Γ. At their nearest, the two edges' k-points lie 0.30 Å⁻¹ apart. The least direct gap lies at Γ. Here k is in the reciprocal axes of the conventional cell.", "Without spin–orbit coupling, a wide gap in r²SCAN of an oxide of Bi is typically within about 10% of the measured edge of absorption."]}, "run_times": {"relaxation_and_ground_state": ["r²SCAN single point (30 atoms, 36 k-points, spin-polarised): 11 s on 16 vCPUs (AMD EPYC).", "r²SCAN single point, 2 runs (30 atoms): 17 s (36 k-points) and 27 s (72 k-points) on 4 vCPUs (AMD EPYC).", "r²SCAN relaxation (30 atoms, 36 k-points, 5 steps): 14 s on 16 vCPUs (AMD EPYC).", "r²SCAN single point with band energies, 3 runs (30 atoms, 36 k-points): from 13 s (bands at 38 k-points) to 17 s (bands at 34 k-points) on 16 vCPUs (AMD EPYC), summing to 43 s.", "r²SCAN+SOC single point with band energies, 2 runs (30 atoms, 36 k-points): 27 s (bands at 10 k-points) and 38 s (with a search for the band edges over many further k-points) on 16 vCPUs (AMD EPYC).", "Together these used 38 vCPU-minutes."]}}